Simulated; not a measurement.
{"formula": "Sc8CTe4Se3", "space_group": "R-3m", "property": "Bader charges", "method": {"name": "r²SCAN, with Bader's analysis of the density", "program": "our DFT code", "known_error": "In our tests on over 100 crystals, our DFT code's and VASP's mean charges of an element differed by 0.01 e in the median, and by about 0.3 e at most, in perchlorates, where our DFT code's match a calculation with all the electrons."}, "notes": ["Sites are numbered by element in the order of the structure's list, and are given only where an element's atoms differ by 0.05 e or more.", "A Bader charge is not an oxidation state: in a salt it's usually smaller, and in an alloy it also counts how the atoms share the space.", "Our own script averages the atoms' charges, and gives any maximum of the density on a bond between two like atoms of a non-metal or metalloid to those atoms.", "Electrons between the atoms, as in an electride, count as an atom's unless the density has a maximum there.", "The values leave out spin–orbit coupling."], "structure": {"cell": {"a": 7.82, "c": 19.794}, "sites": [["Sc", "6c", 0, 0, 0.2613], ["Sc", "18h", 0.1453, 0.8547, 0.0652], ["C", "3a", 0, 0, 0], ["Te", "3b", 0, 0, 0.5], ["Te", "9d", 0.5, 0, 0.5], ["Se", "9e", 0.5, 0, 0]], "relaxed_in": "r²SCAN", "starting_structure": "a calculated one from the Alexandria database"}, "values": {"mean_charges_e": {"Sc": 1.57, "C": -2.52, "Te": -1.33, "Se": -1.58}, "charges_of_unlike_sites_e": {"Te1": -1.24, "Te2": -1.36}, "mean_basin_volumes_Å3": {"Sc": 11.7, "C": 21.3, "Te": 36.5, "Se": 29.4}}, "ground_state": {"method": "r²SCAN", "program": "our DFT code", "energy_above_hull_meV_per_atom": 39, "magnetic_order": "none"}, "run_times": {"this_property": ["Our DFT code, r²SCAN single point with Bader charges (16 atoms, 9×9×9 k-mesh): 20 s on 16 vCPUs (AMD EPYC)."]}}